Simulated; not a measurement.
{"formula": "La2HfO5", "space_group": "Cmcm", "property": "band gap under pressure", "method": {"name": "r²SCAN, from cells of slightly less and more volume with the shape and atoms relaxed, at 0 K", "program": "dft", "known_error": "In our tests of r²SCAN on nine mostly stiff crystals without moments, the gap's dE/d ln V was on average 1.0 eV from the measured one and its dE/dP 7 meV per GPa, though a soft crystal's error per GPa can be many times that."}, "notes": ["The slopes leave out spin–orbit coupling, which can change them.", "The remaining notes are on the crystal's structure and ground state.", "The gap in r²SCAN is typically 20 to 30% too narrow, by our tests."], "caution": "Some of these results are doubtful; see the notes after them.", "values": {"gap_slope_with_pressure_meV_per_GPa": 2.9, "gap_slope_with_log_volume_eV": -0.37, "least_direct_gap_slope_with_log_volume_eV": 0.21, "hydrostatic_bulk_modulus_GPa": 127}, "structure": {"cell": {"a": 4.194, "b": 12.028, "c": 11.141}, "sites": [["La", "8f", 0, 0.1386, 0.0719], ["Hf", "4c", 0, 0.8311, 0.25], ["O", "4c", 0, 0.2839, 0.25], ["O", "8f", 0, 0.0504, 0.6204], ["O", "8f", 0, 0.2807, 0.5966]], "relaxed_in": "r²SCAN", "starting_structure": "a calculated one from the Materials Project"}, "ground_state": {"method": "r²SCAN", "program": "dft", "energy_above_hull_meV_per_atom": 107, "band_gap_eV": 3.99, "band_gap_with_spin_orbit_eV": 3.98, "magnetic_order": "none"}, "notes_on_the_results": {"notes": ["With 2% less and more volume (steps of 0.02 in ln V), and the shape and atoms relaxed, the pressure changes by +2.64 and −2.45 GPa, which is a bulk modulus of 127 GPa. Each 1% of volume changes a by 0.44%, b by 0.18% and c by 0.39%.", "The r²SCAN gap changes by +5 meV when squeezed and by −10 meV when stretched, so dE/d ln V is −0.37 eV and dE/dP is 2.9 meV per GPa. The two sides differ, so that slope is rough.", "The least direct gap changes by −6 meV when squeezed and by +2 meV when stretched, so its dE/d ln V is 0.21 eV and its dE/dP is −1.7 meV per GPa. The two sides differ, so that slope is rough.", "A slope of under 1 eV in the volume is within the method's error, so even its sign is unsure.", "The remaining notes are on the crystal's structure and ground state.", "Another structure of this formula, one from the Materials Project in space group Pnma, lies 80 meV per atom below the crystal."]}, "run_times": {"this_property": ["r²SCAN relaxation in a fixed cell, 6 runs (16 atoms, 162 k-points): from 13 s (2 steps) to 24 s (5 steps) on 16 vCPUs (AMD EPYC), summing to 2.0 min.", "r²SCAN single point with band energies, 3 runs (16 atoms, 40 k-points, bands at 33 k-points): 20 s each on 4 vCPUs (AMD EPYC), summing to 60 s.", "Together these used 36 vCPU-minutes."]}}